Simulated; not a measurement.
{"formula": "CsAgBeCl4", "space_group": "P2_1/m", "property": "refractive index and optical absorption", "method": {"name": "r²SCAN+rVV10 by independent particles, moved to HSE06's gap, without excitons, local fields, phonons or spin–orbit coupling", "program": "dft", "known_error": "In our tests on 54 crystals with direct gaps over 1.2 eV, it missed the refractive index measured below the gap by 3% on average, while Abbe numbers were about a quarter too high, and absorption near the edge was often only half the measured."}, "notes": ["The onsets rest on HSE06's gap, which is too narrow in such halides, and leave out excitons, which lower a real edge and so take back part of that error. In our tests on five, that gap lay from 1.5 eV under the measured edge of absorption to 0.3 above it.", "The remaining notes are on the crystal's structure and ground state.", "r²SCAN+rVV10 puts Cu's and Ag's filled d levels too high, so such a compound's gap is typically 1 to 2 eV too narrow, and can close."], "structure": {"cell": {"a": 5.848, "b": 6.928, "c": 9.014, "beta": 106.43}, "sites": [["Cs", "2e", 0.2355, 0.25, 0.3972], ["Ag", "2e", 0.6544, 0.25, 0.9866], ["Be", "2e", 0.1411, 0.25, 0.7968], ["Cl", "2e", 0.0987, 0.25, 0.0099], ["Cl", "2e", 0.8339, 0.25, 0.628], ["Cl", "4f", 0.3412, 0.0122, 0.777]], "relaxed_in": "r²SCAN+rVV10", "starting_structure": "a calculated one from the Alexandria database"}, "values": {"refractive_index_at_long_wavelengths": 1.75, "electronic_permittivity": 3.06, "refractive_index_at_589_nm": 1.77, "refractive_index_at_589_nm_by_polarisation": {"along b": 1.76, "at 17° from c": 1.77, "at 33° from a": 1.79}, "birefringence_at_long_wavelengths": 0.028, "birefringence_at_589_nm": 0.03, "abbe_number": 47, "onset_of_direct_absorption_at_1_per_μm_eV": 5.71, "onset_above_band_gap_eV": 0.66, "onset_of_direct_absorption_at_10_per_μm_eV": 6.22, "direct_absorption_at_589_nm_per_μm": 0, "efficiency_of_an_ideal_solar_cell_0.5_μm_thick_by_direct_absorption_percent": 0.0}, "ground_state": {"method": "r²SCAN+rVV10", "program": "dft", "energy_above_hull_meV_per_atom": 10, "magnetic_order": "none"}, "notes_on_the_results": {"notes": ["Every transition is moved up by 1.03 eV, which makes the least direct gap 5.13 eV, as in HSE06. The band gap in HSE06 is 5.05 eV, and without phonons nothing is absorbed between the two.", "The transition across r²SCAN+rVV10's least direct gap, at Γ, is forbidden or nearly so: its Kane energy 2|p|²/m is under 0.01 eV. The first transition at that point whose mean Kane energy is 1 eV or more lies 0.66 eV higher.", "Direct absorption that is under 1 per μm, but can still matter in a thick piece, begins at the least direct gap of 5.13 eV.", "Some polarisation reaches 1 per μm at 5.66 eV, and at 5.86 eV all of them do, a spread of 0.21 eV. The first polarisation lies at 16° from a and the last at 38° from c, 85° apart.", "Up to 12 eV, the mean ε₂, smoothed by 0.1 eV, has peaks of 1.2 at 6.5 eV and 4.5 at 9.6 eV."]}, "run_times": {"this_property": ["HSE06 single point with band energies (14 atoms, 16 k-points, bands at 5 k-points): 13 s on 16 vCPUs (Intel Xeon).", "r²SCAN+rVV10 single point with independent-particle optics (14 atoms, 54 k-points, 122 bands, k·p interpolation between the k-points): 38 s on 4 vCPUs (AMD EPYC).", "r²SCAN+rVV10 single point with independent-particle optics (14 atoms, 54 k-points, 1 k-point for the optics, 33 empty bands): 45 s on 4 vCPUs (Intel Xeon).", "Together these used 9.0 vCPU-minutes."]}}